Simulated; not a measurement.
{"formula": "IrInGa", "space_group": "P-62m", "property": "plasma frequency and Fermi velocity", "method": {"name": "r²SCAN", "program": "The DFT code and BoltzTraP2 26.3.1", "known_error": "In our tests on 28 metals, its plasma frequencies missed the measured ones by 13% in the median and were mostly too high, most of all in the magnets Fe and FeSn, at 1.7 and 2.6 times the measured."}, "notes": ["BoltzTraP2 interpolated the bands from 1820 irreducible k-points. The sums over the Fermi surface are at 300 K, without spin–orbit coupling. The plasma frequency is Drude's, unscreened. All electrons are taken to have one mean free path λ, which isn't calculated. Correlations that make electrons heavier are left out."], "structure": {"cell": {"a": 6.989, "c": 3.663}, "sites": [["Ir", "1a", 0, 0, 0], ["Ir", "2d", "1/3", "2/3", 0.5], ["In", "3f", 0.3948, 0, 0], ["Ga", "3g", 0.7383, 0, 0.5]], "relaxed_in": "r²SCAN", "starting_structure": "a calculated one from the Alexandria database"}, "values": {"plasma_frequency_eV": 4.65, "rms_fermi_velocity_1e5_m_per_s": 6.13, "resistivity_times_mean_free_path_1e-16_ohm_m2": 15.0, "lowest_plasma_frequency_eV": 4.49, "highest_plasma_frequency_eV": 4.73, "resistivity_times_mean_free_path_along_best_axis_1e-16_ohm_m2": 14.8, "resistivity_times_mean_free_path_along_worst_axis_1e-16_ohm_m2": 15.1}, "ground_state": {"method": "r²SCAN", "program": "dft", "energy_above_hull_meV_per_atom": 79, "magnetic_order": "none"}, "notes_on_the_results": {"notes": ["The plasma frequency is 4.73 eV in the ab plane and 4.49 along c, with a root mean square of 4.65. On their own k-mesh, these sums have 0.38 states per eV and atom at the Fermi level.", "The resistivity times λ is 15.1 × 10⁻¹⁶ Ω m² in the ab plane and 14.8 along c, with a harmonic mean of 15.0.", "The remaining notes are on the crystal's structure and ground state.", "Another structure of this formula, one from Alexandria in space group Pnma, lies 75 meV per atom below the crystal."]}, "run_times": {"this_property": ["r²SCAN single point with band energies (9 atoms, 396 k-points, bands at 56 k-points): 31 s on 4 vCPUs (Intel Xeon).", "r²SCAN single point with band energies, 8 runs (9 atoms, 396 k-points): from 10 s (bands at 140 k-points) to 66 s (bands at 1,820 k-points) on 16 vCPUs (Intel Xeon), summing to 4.4 min.", "BoltzTraP2, band interpolation and Boltzmann transport, 5 runs (9 atoms): from 6 s (4 bands, 56 irreducible k-points) to 46 s (5 bands, 1,820 irreducible k-points) on 4 vCPUs (AMD EPYC), summing to 84 s.", "Together these used 79 vCPU-minutes."]}}